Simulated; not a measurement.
{"formula": "MgHg3Cl8", "space_group": "R-3m", "property": "band gap", "method": {"name": "HSE06, without phonons or spin–orbit coupling, but for the values that name the coupling", "program": "dft", "known_error": "In our tests on 150 semiconductors to which it gave 1 to 4 eV, HSE06 missed the measured gap by 0.3 eV on average, and was up to about 1 eV too narrow in ionic ones."}, "notes": ["The change that spin–orbit coupling makes to the gap is from HSE06 made self-consistent with it."], "values": {"band_gap_eV": 3.39, "gap_type": "direct", "valence_top_at": "Γ", "conduction_bottom_at": "Γ", "least_direct_gap_eV": 3.39, "band_gap_with_spin_orbit_eV": 3.36, "least_direct_gap_with_spin_orbit_eV": 3.36}, "structure": {"cell": {"a": 7.678, "c": 17.433}, "sites": [["Mg", "3a", 0, 0, 0], ["Hg", "9e", 0.5, 0, 0], ["Cl", "6c", 0, 0, 0.2496], ["Cl", "18h", 0.1571, 0.8429, 0.082]], "relaxed_in": "r²SCAN+rVV10", "starting_structure": "a calculated one from the Alexandria database"}, "ground_state": {"method": "r²SCAN+rVV10", "program": "dft", "energy_above_hull_meV_per_atom": 32, "band_gap_eV": 2.56, "band_gap_with_spin_orbit_eV": 2.51, "magnetic_order": "none"}, "notes_on_the_results": {"notes": ["The remaining notes are on the crystal's structure and ground state.", "The crystal's relaxation began in space group C2/m with 12 atoms in the primitive cell, and ended within 0.03 Å of the higher symmetry of space group R-3m."]}, "run_times": {"this_property": ["HSE06 single point with band energies (12 atoms, 36 k-points, bands at 5 k-points): 48 s on 16 vCPUs (Intel Xeon).", "HSE06 single point (12 atoms, 16 k-points): 12 s on 16 vCPUs (Intel Xeon).", "HSE06+SOC single point (12 atoms, 16 k-points): 58 s on 16 vCPUs (Intel Xeon).", "Together these used 31 vCPU-minutes."]}}